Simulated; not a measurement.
{"formula": "MnHf(AsO4)2", "space_group": "I-4m2", "property": "phonon spectrum", "method": {"name": "harmonic phonons by finite displacements in r²SCAN+U", "program": "The DFT code for the forces and phonopy 4.13 for the interpolation, with our own scripts for the force constants and sums", "known_error": "In our tests of r²SCAN on magnetic insulators, mostly with a U, the highest optical frequency at Γ, without any longitudinal shift, was typically 1% from the measured one and at worst 35% (17 crystals), and the entropy, which lacks the spins' part, up to 22% too low (4)."}, "notes": ["The force constants are from frozen waves at 5 distinct wavevectors, on a superlattice that is at least 11 Å across.", "Its magnetic state has less symmetry than its space group, as has any distortion that comes with it, which can split modes, and where it makes two kinds of one named point, the softer is listed.", "The LO–TO splitting is from Born charges and ε∞ found by perturbation theory with PBEsol+U, on the crystal as relaxed in PBEsol+U, with a U of 3.9 eV on Mn, so the longitudinal modes and the highest frequency are less sure than the rest.", "The optical frequencies at Γ are without the shift of the longitudinal modes.", "The sums over the modes are given whether or not the crystal survives to each temperature, and leave out anharmonicity, thermal expansion and the spins' part.", "An instability between the calculated wavevectors could be missed, as could a weak one to a uniform strain.", "The Debye temperature is that of a Debye spectrum with the same mean frequency, and can lie far from the usual one, which rests on the sound waves.", "The dispersion's lines are in the reciprocal axes of the conventional cell, and run from Γ up to the wave that doubles the primitive cell. A point with * is interpolated, which is least sure for the lowest branches, and can make a real mode imaginary. At ζ = 0 the longitudinal modes have their shift for that direction. The moments make some equivalent directions unlike. Each line is only one of those, and its indices don't say which.", "Wavevectors q are in the reciprocal axes of the conventional cell.", "The values leave out spin–orbit coupling.", "The remaining notes are on the crystal's structure and ground state.", "In our tests on oxides of divalent Mn or Ni, the gap in r²SCAN with a U was mostly too narrow, by up to 1.8 eV.", "r²SCAN+U can choose the wrong magnetic order, or give one to a crystal that really has none."], "values": {"has_imaginary_modes": false, "highest_frequency_cm-1": 959, "optical_frequencies_at_gamma_cm-1": [91, 136, 136, 150, 151, 151, 200, 200, 220, 225, 226, 249, 250, 268, 315, 315, 330, 330, 358, 372, 436, 438, 438, 511, 515, 783, 783, 829, 829, 847, 851, 883, 927], "highest_longitudinal_frequency_at_gamma_cm-1": 930, "frequencies_at_zone_boundary_cm-1": {"q = (0, 0, 1)": [75, 75, 113, 139, 141, 141, 190, 190, 198, 198, 199, 217, 243, 251, 256, 256, 268, 291, 291, 292, 344, 344, 400, 442, 442, 466, 500, 501, 781, 781, 836, 836, 842, 897, 914, 939], "q = (1/2, 0, 1/2)": [81, 101, 118, 122, 134, 149, 152, 168, 193, 208, 216, 223, 234, 239, 245, 267, 269, 286, 309, 327, 358, 358, 397, 405, 423, 477, 496, 543, 786, 803, 828, 829, 853, 865, 909, 954], "q = (1/2, 1/2, 0)": [89, 108, 128, 148, 148, 154, 173, 183, 184, 188, 200, 207, 231, 236, 240, 240, 273, 275, 294, 315, 351, 379, 401, 416, 430, 489, 499, 507, 782, 814, 844, 848, 862, 887, 911, 926]}, "dispersion_cm-1": {"(ζ, 0, 0)": {"ζ = 0": [0, 0, 0, 91, 136, 136, 150, 151, 151, 200, 220, 225, 226, 239, 250, 264, 268, 315, 326, 330, 358, 371, 372, 436, 438, 440, 511, 515, 783, 821, 829, 847, 851, 883, 906, 927], "ζ = 1/2*": [52, 78, 126, 127, 143, 154, 164, 178, 179, 201, 203, 213, 235, 241, 241, 254, 261, 276, 311, 318, 348, 368, 404, 417, 442, 473, 503, 509, 783, 804, 833, 846, 856, 889, 913, 930], "ζ = 1": [75, 75, 113, 139, 141, 141, 190, 190, 198, 198, 199, 217, 243, 251, 256, 256, 268, 291, 291, 292, 344, 344, 400, 442, 442, 466, 500, 501, 781, 781, 836, 836, 842, 897, 914, 939]}, "(ζ, ζ, 0)": {"ζ = 0": [0, 0, 0, 91, 136, 136, 150, 151, 151, 200, 220, 225, 226, 239, 250, 264, 268, 315, 326, 330, 358, 371, 372, 436, 438, 440, 511, 515, 783, 821, 829, 847, 851, 883, 906, 927], "ζ = 1/4*": [57, 68, 96, 116, 138, 144, 154, 168, 172, 195, 217, 225, 230, 232, 240, 254, 263, 300, 308, 338, 339, 384, 400, 401, 437, 472, 505, 512, 783, 818, 832, 848, 860, 884, 908, 928], "ζ = 1/2": [89, 108, 128, 148, 148, 154, 173, 183, 184, 188, 200, 207, 231, 236, 240, 240, 273, 275, 294, 315, 351, 379, 401, 416, 430, 489, 499, 507, 782, 814, 844, 848, 862, 887, 911, 926]}, "(0, 0, ζ)": {"ζ = 0": [0, 0, 0, 91, 136, 136, 150, 151, 151, 200, 200, 220, 225, 249, 250, 267, 315, 315, 317, 330, 330, 358, 372, 438, 438, 477, 511, 544, 783, 783, 829, 829, 847, 883, 927, 930], "ζ = 1/2*": [75, 75, 102, 102, 135, 146, 146, 154, 192, 217, 220, 223, 223, 250, 250, 250, 268, 313, 313, 335, 355, 355, 377, 421, 421, 468, 503, 547, 785, 785, 827, 827, 845, 865, 911, 959], "ζ = 1": [75, 75, 113, 139, 141, 141, 190, 190, 198, 198, 199, 217, 243, 251, 256, 256, 268, 291, 291, 292, 344, 344, 400, 442, 442, 466, 500, 501, 781, 781, 836, 836, 842, 897, 914, 939]}}, "density_of_states": {"bin_width_cm-1": 50, "percent_of_modes": [0, 4, 12, 11, 14, 10, 7, 5, 6, 5, 3, 0, 0, 0, 0, 4, 8, 5, 5, 1]}, "mean_frequency_cm-1": 397, "mean_frequency_by_element_cm-1": {"Mn": 190, "Hf": 157, "As": 341, "O": 467}, "debye_temperature_of_the_mean_frequency_K": 762, "widest_gap_cm-1": 230, "branch_groups": [{"branches": 28, "range_cm-1": [0, 551], "kinetic_energy_percent": {"O": 61, "As": 18, "Hf": 11, "Mn": 11}}, {"branches": 6, "range_cm-1": [781, 897], "kinetic_energy_percent": {"O": 86, "As": 14}}, {"branches": 2, "range_cm-1": [906, 959], "kinetic_energy_percent": {"O": 91}}], "zero_point_energy_meV_per_atom": 73.9, "vibrational_free_energy_meV_per_atom": {"50 K": 74, "100 K": 72, "200 K": 64, "298 K": 48, "600 K": -36, "1000 K": -200}, "vibrational_entropy_J_per_K_mol_atoms": {"50 K": 1.0, "100 K": 4.4, "200 K": 12.3, "298 K": 18.9, "600 K": 33.3, "1000 K": 45.2}, "isochoric_heat_capacity_J_per_K_mol_atoms": {"50 K": 2.6, "100 K": 7.9, "200 K": 14.7, "298 K": 18.2, "600 K": 22.6, "1000 K": 24.0}, "isochoric_specific_heat_at_298_K_J_per_g_K": 0.428, "mean_on_site_force_constant_N_per_m": {"Mn": 132, "Hf": 330, "As": 790, "O": 275}, "rms_displacement_along_one_axis_at_298_K_Å": {"Mn": 0.076, "Hf": 0.058, "As": 0.061, "O": 0.088}, "rms_displacement_along_one_axis_at_0_K_Å": {"Mn": 0.043, "Hf": 0.027, "As": 0.033, "O": 0.058}, "rms_displacement_by_axis_at_298_K_Å": {"Mn": {"c": 0.075, "perpendicular to c": 0.076}, "Hf": {"c": 0.054, "perpendicular to c": 0.061}, "As": {"c": 0.052, "perpendicular to c": 0.065}, "O": {"c": 0.077, "perpendicular to c": 0.094}}}, "structure": {"cell": {"a": 6.764, "c": 6.135}, "sites": [["Mn", "2a", 0, 0, 0], ["Hf", "2c", 0, 0.5, 0.25], ["As", "2b", 0, 0, 0.5], ["As", "2d", 0, 0.5, 0.75], ["O", "8i", 0.192, 0, 0.6741], ["O", "8i", 0.3174, 0, 0.0615]], "relaxed_in": "r²SCAN+U (U = 1.7 eV on Mn)", "starting_structure": "a calculated one from the Alexandria database"}, "ground_state": {"method": "r²SCAN+U", "program": "dft", "energy_above_hull_meV_per_atom": 6, "magnetic_order": "antiferromagnetic"}, "notes_on_the_results": {"notes": ["The zone's boundary is listed only where a wave doubles the cell. The softest mode there has 45% of its kinetic energy on Hf, 25% on As, 16% on O and 13% on Mn, and moves the atoms mostly perpendicular to c.", "The forces are those of its calculated antiferromagnetic order at 0 K."]}, "run_times": {"this_property": ["r²SCAN+U single point (24 atoms, 64 k-points, spin-polarised): 61 s on 4 vCPUs (AMD EPYC).", "r²SCAN+U single point, 86 runs (spin-polarised): from 16 s (24 atoms, 64 k-points) to 69 s (48 atoms, 32 k-points) on 16 vCPUs (AMD EPYC), summing to 59 min.", "PBEsol+U single point (24 atoms, 32 k-points, spin-polarised): 25 s on 4 vCPUs (AMD EPYC).", "PBEsol+U single point (24 atoms, 144 k-points, spin-polarised): 20 s on 16 vCPUs (AMD EPYC).", "PBEsol+U relaxation (24 atoms, 32 k-points, spin-polarised, 6 steps): 20 s on 16 vCPUs (AMD EPYC).", "PBEsol+U single point with band energies, 2 runs (24 atoms, 144 k-points, spin-polarised): 21 s (bands at 15 k-points) and 39 s (bands at 57 k-points) on 16 vCPUs (AMD EPYC).", "PBEsol+U DFPT permittivity and Born charges with their ground state (24 atoms, 48 k-points, further k-points of its own for the field's response, spin-polarised): 1.9 min on 16 vCPUs (AMD EPYC).", "phonopy, phonon spectrum and thermal properties from given force constants (12 atoms): 4 s on 4 vCPUs (AMD EPYC).", "phonopy, phonon density of states from given force constants (12 atoms): 3 s on 4 vCPUs (AMD EPYC).", "phonopy, phonon dispersion from given force constants (12 atoms): 2 s on 4 vCPUs (AMD EPYC).", "Together these used 17 vCPU-hours."]}}